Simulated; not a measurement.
{"formula": "Ba4AuZn2", "space_group": "Cmcm", "property": "electric field gradients and quadrupole couplings", "method": {"name": "r²SCAN", "program": "dft", "known_error": "These runs use the DFT code's usual PAW data, as the ground state did."}, "notes": ["The gradients are for atoms at rest. Vzz is the tensor's principal value of largest size. A coupling is the size of eQVzz/h, for the isotope's tabulated quadrupole moment Q (Stone, IAEA, INDC(NDS)-0833, 2021). A site's number counts its element's sites in the structure's order.", "Spin–orbit coupling is left out, which can move the gradients at and beside Au. In our tests it moved some heavy elements' by next to nothing, and Bi's in Bi₂Se₃ by over half.", "The gradients are those of the magnetic state, whose order, uneven filling of the orbitals or slight distortion can give a site a gradient or an asymmetry that the structure's symmetry forbids. Where it makes a site's atoms differ, the largest is given. An NQR line leaves out the hyperfine field of that order, which would split it.", "The remaining notes are on the crystal's structure and ground state.", "r²SCAN can give a metal moments that are too large, or that the real one lacks, and can choose the wrong order."], "caution": "Some of these results are doubtful; see the notes after them.", "values": {"sites": {"Ba1": {"Vzz_1e21_V_per_m2": -15.7, "asymmetry": 0.39, "isotope": "137Ba", "quadrupole_coupling_size_MHz": 89.7, "highest_NQR_line_MHz": 46.0}, "Ba2": {"Vzz_1e21_V_per_m2": 5.55, "asymmetry": 0.39, "isotope": "137Ba", "quadrupole_coupling_size_MHz": 31.6, "highest_NQR_line_MHz": 16.2}, "Ba3": {"Vzz_1e21_V_per_m2": 10.4, "asymmetry": 0.67, "isotope": "137Ba", "quadrupole_coupling_size_MHz": 59.4, "highest_NQR_line_MHz": 31.9}, "Au": {"Vzz_1e21_V_per_m2": -11.2, "asymmetry": 0.03, "Vzz_axis": "along b (towards a neighbouring Ba)", "isotope": "197Au", "quadrupole_coupling_size_MHz": 149, "highest_NQR_line_MHz": 74.4}, "Zn": {"Vzz_1e21_V_per_m2": -4.34, "asymmetry": 0.93, "isotope": "67Zn", "quadrupole_coupling_size_MHz": 12.8, "highest_NQR_line_MHz": 3.42}}}, "structure": {"cell": {"a": 4.462, "b": 12.471, "c": 21.6}, "sites": [["Ba", "4a", 0, 0, 0], ["Ba", "4c", 0, 0.4708, 0.25], ["Ba", "8f", 0, 0.266, 0.6369], ["Au", "4c", 0, 0.186, 0.25], ["Zn", "8f", 0, 0.2817, 0.0175]], "relaxed_in": "r²SCAN", "starting_structure": "a calculated one from the Alexandria database"}, "ground_state": {"method": "r²SCAN", "program": "dft", "energy_above_hull_meV_per_atom": 54, "magnetic_order": "ferromagnetic", "kind_of_order_is_decided_in_this_method": false}, "notes_on_the_results": {"notes": ["The gradient at Au is less sure than the known error says. Those of linear gold(I) were 11 to 38% too small, and those of square-planar gold(III) up to 1.9 mm/s off, most of all where the measured one is near zero.", "At Ba1, Ba2, Ba3 and Zn, a coarser mesh of k-points may change the gradient by up to a quarter, or by 0.04 × 10²¹ V/m² where it is small.", "Where the asymmetry is near 1, Vzz's sign and axis say little.", "The remaining notes are on the crystal's structure and ground state.", "The magnetic order is undecided, since no order with opposed spins was tried."]}, "run_times": {"this_property": ["r²SCAN single point with electric field gradients (14 atoms, 300 k-points, spin-polarised): 9.1 min on 16 vCPUs (Intel Xeon).", "r²SCAN single point with electric field gradients on a coarser k-mesh as a check (14 atoms, 160 k-points, spin-polarised): 77 s on 16 vCPUs (Intel Xeon).", "Together these used 2.8 vCPU-hours."]}}